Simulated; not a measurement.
{"formula": "NbTe2I2", "space_group": "C2/m", "property": "Bader charges", "method": {"name": "r²SCAN+rVV10, with Bader's analysis of the density", "program": "our DFT code", "known_error": "In our tests on over 100 crystals, our DFT code's and VASP's mean charges of an element differed by 0.01 e in the median, and by about 0.3 e at most, in perchlorates, where our DFT code's match a calculation with all the electrons."}, "notes": ["A Bader charge is not an oxidation state: in a salt it's usually smaller, and in an alloy it also counts how the atoms share the space.", "Our own script averages the atoms' charges, and gives any maximum of the density on a bond between two like atoms of a non-metal or metalloid to those atoms.", "The values leave out spin–orbit coupling."], "caution": "The crystal's structure or ground state is in some doubt; see the notes after the results.", "values": {"mean_charges_e": {"Nb": 1.32, "Te": -0.19, "I": -0.48}, "mean_basin_volumes_Å3": {"Nb": 15.1, "Te": 35.1, "I": 40.0}}, "structure": {"cell": {"a": 7.287, "b": 12.672, "c": 7.79, "beta": 113.12}, "sites": [["Nb", "4g", 0, 0.1222, 0], ["Te", "4i", 0.1369, 0, 0.3348], ["Te", "4i", 0.3519, 0, 0.1278], ["I", "8j", 0.2201, 0.2105, 0.7701]], "relaxed_in": "r²SCAN+rVV10", "starting_structure": "a calculated one, made by putting other elements into a structure from the Materials Project or the Crystallography Open Database and relaxing it with the learned potential PET-OMat"}, "ground_state": {"method": "r²SCAN+rVV10", "program": "our DFT code", "energy_above_hull_meV_per_atom": 23, "magnetic_order": "none"}, "notes_on_the_results": {"notes": ["The remaining notes are on the crystal's structure and ground state.", "At its size, the gap in r²SCAN+rVV10 is typically 20 to 40% too narrow, by our tests, and can be under half the real one."]}, "run_times": {"this_property": ["Our DFT code, r²SCAN+rVV10 single point with Bader charges (10 atoms, 5×5×5 k-mesh): 12 s on 16 vCPUs (Intel Xeon)."]}}